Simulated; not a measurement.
{"formula": "Zn2TiO4", "space_group": "C2", "property": "relaxed structure and formation energy", "method": {"name": "r²SCAN", "program": "dft", "known_error": "On oxides and halides in our tests, it missed measured formation enthalpies by 0.07 eV per atom and volumes by 1% on average. Its competing phases and elements may have used any of our builds. Put on one zero, their energies agreed within 0.13 meV per atom in nine of ten, but about one magnetic run in fifty ended in another state."}, "notes": ["A learned potential took the relaxation's first steps, and DFT finished it. No distortion of lower symmetry was looked for, except any that an order of spins or orbitals brings, so the crystal may be unstable against one.", "The hull is built from a list of measured and predicted phases of these elements, in the same method. Most of those were relaxed by a learned potential and then loosely by DFT, which in a few left the potential's cell as it was.", "In our tests the cohesive energies of 22 transition metals missed by 0.4 eV per atom on average, and a compound carries its elements' errors in proportion.", "A label such as Zn1 counts that element's sites, in the structure's order.", "The formation energy is relative to hcp Zn, ω-Ti (lower in r²SCAN than its usual form) and O₂ molecules.", "The relaxed crystal is itself among the listed phases, one from the Materials Project.", "The gap in r²SCAN is typically 20 to 30% too narrow, by our tests."], "values": {"formation_energy_eV_per_atom": -2.354, "energy_above_hull_meV_per_atom": 17, "cohesive_energy_eV_per_atom": 5.07, "band_gap_eV": 2.6, "gap_is_direct": false, "least_direct_gap_eV": 2.72, "density_g_per_cm3": 5.34, "volume_Å3_per_atom": 10.78, "magnetic_order": "none", "dimensions_of_bonding": 3, "is_polar": true, "nearest_neighbours_Å": {"Ti–O": 1.89, "Zn–O": 1.95}, "neighbours": {"Zn1, Zn2, Zn5, Zn6 and Zn9": "6 O at 2.03 to 2.19 Å [ZnO₆ octahedron, angles 81 to 101°]", "Zn3, Zn4, Zn7 and Zn8": "4 O at 1.95 to 1.99 Å [ZnO₄ tetrahedron, angles 106 to 112°]", "Ti1, Ti2, Ti3, Ti4 and Ti5": "6 O at 1.89 to 2.08 Å [TiO₆ octahedron, angles 80 to 98°]", "O1, O2, O7, O8, O9, O15 and O16": "1 Ti at 1.89 to 1.95 Å and 3 Zn at 1.96 to 2.11 Å", "O3, O4, O5, O6, O11, O12, O13 and O14": "2 Ti at 1.94 to 2.08 Å and 2 Zn at 1.97 to 2.19 Å", "O10": "3 Zn (1 at 1.95, 1 at 2.03 and 1 at 2.05 Å) and 1 Ti at 1.96 Å"}, "shortest_distances_of_other_pairs_Å": {"Zn–Zn": 2.93, "Zn–Ti": 2.94, "Ti–Ti": 3.03}, "lowest_mixture_of_other_formulas": [{"formula": "Zn2Ti3O8", "space_group": "P4_332", "share_of_atoms": 0.619, "formation_energy_eV_per_atom": -2.822, "structure_is_from": "the Materials Project"}, {"formula": "ZnO", "space_group": "P6_3mc", "share_of_atoms": 0.381, "formation_energy_eV_per_atom": -1.636, "structure_is_from": "the Materials Project"}], "energy_above_that_mixture_meV_per_atom": 17}, "measured": ["Measured on Zn2TiO4 (spinel, Fd-3m): density 5.12 g/cm³.", "Measured on Zn2TiO4 (Fd-3m): formation enthalpy -1650 kJ/mol (298 K, experimental value quoted from Kubaschewski's tables).", "Measured on Zn2TiO4 (Fd-3m): formation enthalpy -393.1 kcal/mol, or -2.435 eV/atom (298 K).", "Measured on Zn2TiO4 (spinel, Fd-3m): formation enthalpy -1652.1 kJ/mol (298.15 K).", "Measured on Zn2TiO4 (cubic inverse spinel, Fd-3m): optical gap 3.44 eV (direct Tauc plot, phase assigned within multiphase powder, diffuse reflectance Tauc plot).", "Measured on Zn2TiO4 (cubic inverse spinel, Fd-3m): optical gap 3.56 eV (direct Tauc plot, phase assigned within multiphase powder, diffuse reflectance Tauc plot).", "Measured on TiZn2O4 (P4322): volume 10.81 Å³/atom (diffraction)."], "structure": {"cell": {"a": 16.764, "b": 11.994, "c": 6.003, "beta": 90.19}, "sites": [["Zn", "2a", 0, -0.0003, 0], ["Zn", "2b", 0, 0.5, 0.5], ["Zn", "4c", 0.0623, 0.7509, 0.7457], ["Zn", "4c", 0.0632, 0.2517, 0.7439], ["Zn", "4c", 0.1249, 0.8784, 0.2495], ["Zn", "4c", 0.1252, 0.3782, 0.2589], ["Zn", "4c", 0.1862, 0.0052, 0.7608], ["Zn", "4c", 0.188, 0.5044, 0.7558], ["Zn", "4c", 0.249, 0.2563, 0.5037], ["Ti", "2a", 0, 0.4963, 0], ["Ti", "2b", 0, 0.997, 0.5], ["Ti", "4c", 0.1244, 0.1293, 0.2484], ["Ti", "4c", 0.1256, 0.627, 0.2628], ["Ti", "4c", 0.2479, 0.7591, 0.9955], ["O", "4c", 0.0001, 0.3901, 0.7641], ["O", "4c", 0.0007, 0.8903, 0.7329], ["O", "4c", 0.0082, 0.1207, 0.2639], ["O", "4c", 0.0086, 0.6203, 0.235], ["O", "4c", 0.1165, 0.5096, 0.0162], ["O", "4c", 0.118, 0.0125, 0.4898], ["O", "4c", 0.1218, 0.0086, 0.0316], ["O", "4c", 0.1253, 0.5113, 0.4774], ["O", "4c", 0.1263, 0.7468, 0.47], ["O", "4c", 0.1273, 0.2474, 0.4739], ["O", "4c", 0.1321, 0.2433, 0.0145], ["O", "4c", 0.1329, 0.7451, 0.0096], ["O", "4c", 0.2418, 0.1363, 0.2401], ["O", "4c", 0.2412, 0.6349, 0.2302], ["O", "4c", 0.2496, 0.3651, 0.768], ["O", "4c", 0.2498, 0.8666, 0.7644]], "relaxed_in": "r²SCAN", "before_relaxation": {"source": "a calculated one from the Materials Project", "space_group": "C2", "cell": {"a": 16.87, "b": 12.201, "c": 6.112, "beta": 90.17}, "sites": [["Zn", "2a", 0, 0, 0], ["Zn", "2b", 0, 0.4993, 0.5], ["Zn", "4c", 0.0624, 0.7506, 0.7469], ["Zn", "4c", 0.0633, 0.2515, 0.7438], ["Zn", "4c", 0.1248, 0.8786, 0.2497], ["Zn", "4c", 0.1256, 0.3784, 0.2573], ["Zn", "4c", 0.1858, 0.0051, 0.7619], ["Zn", "4c", 0.188, 0.5046, 0.7563], ["Zn", "4c", 0.2497, 0.2572, 0.501], ["Ti", "2a", 0, 0.4961, 0], ["Ti", "2b", 0, 0.9969, 0.5], ["Ti", "4c", 0.1244, 0.1297, 0.2495], ["Ti", "4c", 0.1255, 0.6269, 0.2634], ["Ti", "4c", 0.248, 0.7585, 0.998], ["O", "4c", 0.0008, 0.3907, 0.7657], ["O", "4c", 0.0017, 0.8909, 0.7313], ["O", "4c", 0.0079, 0.1198, 0.2658], ["O", "4c", 0.0082, 0.6192, 0.234], ["O", "4c", 0.1169, 0.5104, 0.0179], ["O", "4c", 0.1186, 0.0133, 0.4883], ["O", "4c", 0.1218, 0.009, 0.0338], ["O", "4c", 0.126, 0.5118, 0.476], ["O", "4c", 0.1256, 0.7462, 0.4691], ["O", "4c", 0.1269, 0.2473, 0.472], ["O", "4c", 0.1316, 0.2422, 0.0156], ["O", "4c", 0.1325, 0.7445, 0.0125], ["O", "4c", 0.2421, 0.1371, 0.2379], ["O", "4c", 0.2416, 0.6357, 0.2297], ["O", "4c", 0.2487, 0.3643, 0.7679], ["O", "4c", 0.249, 0.8658, 0.768]]}}, "notes_on_the_results": {"notes": ["Through its 4 to 6 O, each Zn shares edges with 0 to 2 Zn and 0 to 4 Ti, and corners with 6 Zn (Zn–O–Zn 117 to 122°) and 0 to 6 Ti. Through its 6 O, each Ti shares edges with 4 Zn and 2 Ti, and corners with 6 Zn.", "Another structure of this formula, a measured one (COD 1544334) in space group P4_322, lies 4 meV per atom below the crystal, which counts as a tie, and has nearly the same volume.", "No moments survive from a start with parallel spins.", "The band gap is indirect, from the zone-boundary point k = (1, 0, −0.5) to Γ. The least direct gap lies at Γ. Here k is in the reciprocal axes of the conventional cell."]}, "run_times": {"relaxation_and_ground_state": ["The learned potential PET-MAD, first guess at the structure, which DFT may not use (56 atoms): 17 s on 4 vCPUs (Intel Xeon).", "r²SCAN single point, 2 runs (56 atoms): 25 s (16 k-points, spin-polarised) and 39 s (72 k-points) on 16 vCPUs (AMD EPYC).", "r²SCAN relaxation (56 atoms, 16 k-points, 5 steps): 24 s on 16 vCPUs (AMD EPYC).", "r²SCAN single point with band energies, 2 runs (56 atoms, 16 k-points): 17 s (bands at 10 k-points) and 47 s (bands at 51 k-points) on 16 vCPUs (AMD EPYC).", "Together these used 42 vCPU-minutes."]}}